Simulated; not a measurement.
{"formula": "SiH3I", "space_group": "P2_1/c", "property": "refractive index and optical absorption", "method": {"name": "r²SCAN+rVV10 by independent particles, moved to HSE06's gap, without excitons, local fields, phonons or spin–orbit coupling", "program": "dft", "known_error": "In our tests on three crystals of molecules or rare-gas atoms the refractive index was 6 to 9% too high, partly because their relaxed cells are denser than the measured ones."}, "notes": ["If p, d or f levels of I form a band edge, spin–orbit coupling mixes them, which can brighten a weak or forbidden transition, though not one that parity forbids.", "The onsets rest on HSE06's gap, which is too narrow in such crystals, and leave out excitons, which lower a real edge and so take back much of that error, or reverse it. In our two tests, that gap lay 0.3 and 0.4 eV above the measured edge of absorption.", "Coordinates of k are in the reciprocal axes of the conventional cell.", "The remaining notes are on the crystal's structure and ground state.", "In a crystal of molecules, the gap in r²SCAN+rVV10 was typically 35 to 45% narrower than by G₀W₀ in our tests.", "With spin–orbit coupling a gap in r²SCAN+rVV10 is usually too narrow, so it needn't be nearer the real one than the gap without."], "caution": "Some of these results are doubtful; see the notes after them.", "values": {"refractive_index_at_long_wavelengths": 1.84, "electronic_permittivity": 3.39, "refractive_index_at_589_nm": 1.89, "refractive_index_at_589_nm_by_polarisation": {"at 32° from a": 1.77, "along b": 1.93, "at 45° from c": 1.96}, "birefringence_at_long_wavelengths": 0.168, "birefringence_at_589_nm": 0.187, "abbe_number": 27, "onset_of_direct_absorption_at_1_per_μm_eV": 5.27, "onset_above_band_gap_eV": 0.17, "onset_of_direct_absorption_at_10_per_μm_eV": 5.35, "direct_absorption_at_589_nm_per_μm": 0, "efficiency_of_an_ideal_solar_cell_0.5_μm_thick_by_direct_absorption_percent": 0.0}, "structure": {"cell": {"a": 4.474, "b": 8.256, "c": 10.521, "beta": 102.49}, "sites": [["Si", "4e", 0.0598, 0.0721, 0.2932], ["H", "4e", 0.0869, 0.0375, 0.6275], ["H", "4e", 0.1669, 0.6673, 0.3003], ["H", "4e", 0.2785, 0.5138, 0.7301], ["I", "4e", 0.3659, 0.2292, 0.9435]], "relaxed_in": "r²SCAN+rVV10", "starting_structure": "a measured one from the Crystallography Open Database"}, "ground_state": {"method": "r²SCAN+rVV10", "program": "dft", "energy_above_hull_meV_per_atom": 0, "magnetic_order": "none"}, "notes_on_the_results": {"notes": ["Every transition is moved up by 0.64 eV, which makes the least direct gap 5.27 eV, as in HSE06. The band gap in HSE06 is 5.10 eV, and without phonons nothing is absorbed between the two.", "The transition across r²SCAN+rVV10's least direct gap, at a point near k = (0.22, 0, −0.44), is weak: its Kane energy 2|p|²/m is 0.56 eV, as a mean over polarisations. The first transition at that point whose mean Kane energy is 1 eV or more lies 0.21 eV higher. But absorption is strong just above that gap, so the transition across the least direct gap doesn't describe the edge.", "The polarisations' onsets lie close together: their spread, from where one reaches 1 per μm to where all do, is 0.04 eV.", "Up to 12 eV, the mean ε₂, smoothed by 0.1 eV, has peaks of 3.5 at 6.3 eV, 9.3 at 7.4 eV and 4.8 at 10.2 eV.", "Spin–orbit coupling, which is left out, narrows the least direct gap by 0.21 eV, and may move the onsets by as much."]}, "run_times": {"this_property": ["HSE06 single point with band energies (20 atoms, 20 k-points, bands at 11 k-points): 16 s on 16 vCPUs (AMD EPYC).", "r²SCAN+rVV10 single point with independent-particle optics (20 atoms, 48 k-points, 122 bands, k·p interpolation between the k-points): 30 s on 16 vCPUs (AMD EPYC).", "r²SCAN+rVV10 single point with independent-particle optics (20 atoms, 48 k-points, 1 k-point for the optics, 45 empty bands): 15 s on 16 vCPUs (Intel Xeon).", "Together these used 16 vCPU-minutes."]}}